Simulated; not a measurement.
{"formula": "SrSiO3", "space_group": "P2_1/c", "property": "point defect", "of": {"defect": "P on Si's site", "site": ["Si", "4e", 0.4505, 0.6498, 0.1183]}, "method": {"name": "r²SCAN supercell at one k-point, searched from several starting structures in PBEsol, corrected for its size, and set against HSE06's band edges", "program": "VASP 6.6.1, with our DFT code for the band edges and the permittivity, and pydefect 0.10.1 for the correction"}, "notes": ["Charges from +1 to −1 were calculated, in a supercell of 80 atoms whose images lie 9.6 Å apart. There, at one mean-value k-point, away from Γ, VASP relaxed twelve defect structures with PBEsol, and then, with r²SCAN, the best at each charge that the defect held. A relaxation stops, often at its first step in the second functional, once it is predicted to gain under 4 meV more in the first or 8 meV in the second, and that gain is counted. One that runs out of steps may have up to 50 meV left. The size correction (after Kumagai and Oba) uses a static permittivity of 7.5 to 10.2 by axis. Of two sites it is on the one that is lowest at a charge of +1, by 0.23 eV in PBEsol. Its other charges were started only there, and on another site its levels may differ.", "The remaining notes are on the crystal's structure and ground state.", "The measured crystal that matches it was made under high pressure, and may be only metastable at normal pressure.", "A real form can lie above another if it is made at high pressure or temperature. DFT can also misrank two forms, as r²SCAN puts rutile above anatase, and hcp Co above bcc.", "The gap in r²SCAN is typically 20 to 30% too narrow, by our tests."], "caution": "Some of these results are doubtful; see the notes after them.", "structure": {"cell": {"a": 7.476, "b": 6.079, "c": 13.487, "beta": 117}, "sites": [["Sr", "4e", 0.2151, 0.0994, 0.1256], ["Sr", "4e", 0.2565, 0.5907, 0.3404], ["Si", "4e", 0.1586, 0.0881, 0.4081], ["Si", "4e", 0.4505, 0.6498, 0.1183], ["O", "4e", 0.0122, 0.6163, 0.8529], ["O", "4e", 0.0564, 0.176, 0.8997], ["O", "4e", 0.3072, 0.0898, 0.3441], ["O", "4e", 0.318, 0.0596, 0.5422], ["O", "4e", 0.3979, 0.629, 0.5471], ["O", "4e", 0.4333, 0.6737, 0.2312]], "relaxed_in": "r²SCAN", "starting_structure": "a measured one from the Crystallography Open Database"}, "values": {"host_band_gap_eV": 6.51, "stable_charges": [1, -1], "transition_levels": [{"charges": "+1/-1", "above_valence_band_eV": 4.76, "below_conduction_band_eV": 1.75}], "formation_energy_with_fermi_level_at_valence_band_top_eV": {"+1": -2.86, "0": 2.79, "-1": 6.67}, "formation_energy_with_fermi_level_in_mid_gap_eV": 0.4, "growth_for_these_energies": {"favours_the_defect": "most", "chemical_potentials_from_elements_at_0_K_eV": {"P": -0.02, "Si": -1.23}, "in_equilibrium_with": ["solid SiO₂ from the Materials Project", "solid SrP₇ (structure by analogy)", "solid Sr₃(PO₄)₂ from the Materials Project"]}}, "ground_state": {"method": "r²SCAN", "program": "our DFT code", "energy_above_hull_meV_per_atom": 26, "magnetic_order": "none"}, "notes_on_the_results": {"notes": ["Aligned by the mean electrostatic potential, HSE06's valence-band top lies 0.81 eV below r²SCAN's, and its conduction-band bottom 0.22 eV above r²SCAN's, whose gap is 5.48 eV with the supercell's settings. Unless it is said below, a deep level stays put while those edges move, so its depth changes by that edge's shift.", "The level (+1/−1) takes more than one electron at once (negative U), and there the charge 0 lies 0.88 eV higher.", "At a charge of +1, it has 4 O at 1.50 to 1.60 Å, where Si had 4 O at 1.59 to 1.68 Å. At a charge of −1, it has 3 O at 1.59 to 1.70 Å, where Si had 4 O at 1.59 to 1.68 Å (of which 1 O is now 2.63 Å away), and lies 0.4 Å off the site, and 2 O atoms have moved 0.9 Å off their sites.", "O₂ is taken as no richer than at 1000 K and 1 bar, and all else is at 0 K. With the Fermi level less than 2.86 eV above the valence-band top its energy is below zero, so it would form until it had pushed the Fermi level back.", "Only the nearest neighbours are listed, so longer bonds may be left out. HSE06 often makes so wide a gap too narrow, by a few tenths of an eV or, in the widest, by over 2 eV, so levels may lie further from one edge or both than is given, and one just inside the true gap may be missed. The edges' error also passes into the formation energies of charged states, and of those with a shallow or localised carrier.", "The remaining notes are on the crystal's structure and ground state.", "The crystal lies 26 meV per atom above another structure of this formula, a measured one (COD 2006166) in space group C2/c."], "on_the_method": {"known_error": "Twenty donors' levels were 0.15 eV from measured ones on average, but the seven deeper than 0.1 eV were 0.4 off and the worst 1.4; formation energies were 0.5 eV off for Schottky and Frenkel pairs, nearly all in halides, and a like calculation of neutral oxygen vacancies was 0.8 eV off."}}, "run_times": {"this_property": ["Our DFT code, r²SCAN single point (40 atoms, 18 k-points): 12 s on 4 vCPUs (AMD EPYC 9R45).", "Our DFT code, HSE06 single point with band energies (40 atoms, 12 k-points, bands at 1 k-point): 93 s on 16 vCPUs (Intel Xeon).", "Our DFT code, r²SCAN single point with band energies (40 atoms, 36 k-points, bands at 4 k-points): 27 s on 4 vCPUs (Intel Xeon 6975P-C).", "Our DFT code, r²SCAN DFPT Γ-point phonons, permittivity and Born charges with their ground state (40 atoms, 18 k-points, further k-points of its own for the field's response): 2.2 min on 16 vCPUs (AMD EPYC).", "pydefect, finite-size charge corrections, 11 runs: 2 to 4 s each on 4 vCPUs, summing to 29 s.", "Its runs, timed or not, include those on the perfect crystal, and any on an element, but not those behind its hull of competing phases."]}}